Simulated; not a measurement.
{"material": "amorphous Si₉₃Al₇ oxynitride with 35% N", "nominal_atomic_percent": {"Al": 2.62, "N": 21.9, "O": 40.68, "Si": 34.8}, "how_its_cells_were_made": "The learned potential PET-MAD-S 1.6 cooled 6 melts of about 102 atoms (starting temperature 3600 to 4500 K) at 78 to 99 K/ps, with its pressure corrected to DFT's, to 45% of their starting temperature, and then to 300 K in a few ps. VASP, in r²SCAN+rVV10 without spin, then relaxed each glass's atoms and volume at 0 K. Springs kept the hot anions from pairing. So fast a quench leaves more disorder than a real glass has, and the composition may really crystallise or unmix.", "cell": "Number 5 of 6. One cell's values scatter about the glass's.", "atoms_in_the_cell": {"Al": 2, "N": 22, "O": 42, "Si": 36}, "structure": {"method": "A learned potential's quench, last relaxed in r²SCAN+rVV10 by our DFT code.", "cubic_cell_side_angstrom": 10.957, "positions_angstrom": {"Al": [[3.4, 7.41, 3.75], [10.8, 9.75, 7.54]], "N": [[9.65, 2.61, 5.32], [7.49, 6.52, 2.21], [10.54, 2.83, 10.83], [5.43, 7.76, 3.76], [0.76, 8.33, 1.28], [4.04, 0.77, 4.85], [3.02, 9.81, 0.13], [1.48, 7.67, 3.96], [10.84, 2.3, 2.76], [4.91, 10.8, 2.05], [0.76, 8.39, 6.81], [3.07, 4.34, 9.63], [5.22, 2.61, 10.7], [3.27, 7.49, 5.65], [5.73, 1.75, 3.33], [5.88, 2.83, 5.93], [0.76, 0.37, 1.0], [5.71, 8.39, 0.93], [10.74, 0.58, 7.27], [8.11, 1.53, 7.29], [5.83, 7.79, 6.53], [10.29, 8.62, 8.89]], "O": [[6.74, 4.05, 1.46], [10.1, 6.26, 7.2], [7.19, 1.32, 1.11], [9.19, 10.87, 5.34], [9.36, 4.7, 9.04], [7.46, 9.63, 7.6], [5.83, 8.22, 9.15], [10.52, 9.58, 2.99], [7.62, 10.66, 3.07], [1.24, 6.39, 8.78], [3.8, 6.56, 8.21], [7.67, 6.35, 4.81], [1.42, 2.69, 8.18], [1.48, 1.55, 4.92], [8.99, 5.06, 0.54], [9.9, 7.02, 3.26], [2.72, 1.82, 10.91], [3.29, 3.79, 6.72], [6.61, 0.21, 5.41], [2.71, 1.51, 2.65], [8.67, 10.76, 9.41], [3.38, 8.39, 2.04], [9.11, 4.55, 3.4], [2.05, 9.92, 5.07], [3.48, 5.95, 2.83], [6.15, 0.65, 8.92], [8.04, 8.26, 10.42], [5.06, 5.47, 6.09], [8.02, 4.42, 6.88], [7.79, 6.84, 8.07], [2.83, 6.99, 10.73], [7.72, 8.79, 4.88], [4.2, 3.83, 4.18], [3.94, 2.07, 8.5], [3.56, 3.83, 1.47], [9.61, 9.83, 0.51], [7.91, 3.0, 10.36], [1.81, 3.85, 3.43], [6.29, 3.26, 8.4], [6.56, 6.13, 10.73], [1.38, 0.2, 9.35], [2.47, 0.53, 7.11]], "Si": [[6.48, 0.59, 2.35], [1.49, 2.26, 3.49], [6.53, 7.75, 10.5], [1.22, 1.1, 7.99], [6.74, 2.75, 0.48], [2.08, 0.32, 10.81], [2.52, 0.41, 5.52], [4.6, 3.98, 5.74], [10.9, 9.86, 1.43], [8.6, 6.12, 3.5], [9.51, 1.25, 6.27], [1.81, 8.33, 5.48], [3.61, 3.21, 10.94], [0.13, 7.31, 7.98], [5.43, 2.09, 9.09], [2.32, 8.24, 0.7], [6.59, 7.62, 5.03], [7.47, 5.4, 0.92], [7.2, 3.02, 7.07], [6.17, 7.55, 2.33], [9.2, 9.31, 10.0], [4.35, 9.49, 1.21], [2.92, 3.31, 8.22], [5.63, 1.43, 5.02], [4.17, 0.98, 3.15], [4.37, 6.85, 6.69], [0.21, 8.02, 2.99], [3.28, 4.41, 2.96], [8.76, 5.54, 7.79], [7.82, 10.37, 4.68], [2.74, 6.07, 9.35], [9.8, 3.17, 3.85], [10.91, 1.88, 1.09], [6.8, 8.14, 7.83], [7.58, 0.19, 8.27], [9.3, 3.86, 10.41]]}}, "density": {"method": "The volume that VASP's r²SCAN+rVV10 gave after the learned potential's quench.", "known_error": "It was 4% from the measured density (root mean square) in 45 oxide glasses and dense films.", "g_per_cm3": 2.58}, "thermal_conductivity": {"method": "Calculated by the harmonic theory of Allen and Feldman, in r²SCAN+rVV10 without spin, by our plane-wave PAW DFT code. That relaxed the cell's atoms again at its volume, to 0.003 eV/Å, and found its force constants by perturbation theory, at 500 eV and Γ. They were interpolated to 4×4×4 wavevectors, with the long-ranged forces of the Born charges. A mode's diffusivity sums its couplings to the others by the heat flux, and we gave that sum's delta function a Gaussian's standard deviation of 1.6 meV, which is four spacings of the lower half of the modes. The modes have Bose–Einstein statistics, and the structure is frozen at every temperature. Anharmonicity, the long free paths of sound waves, any electrons' heat and a film's interfaces are left out.", "known_error": "It usually reads low, and it failed its check on films. For about 55 bulk oxide glasses at room temperature, it gave a median 0.8 of the measured value, and 0.65 to 1.1 for eight in ten. About a quarter of those were measured as diffusivities, which we multiplied by our own heat capacities. For 19 oxide and nitride films the median was 0.8 too, but that range was 0.5 to 1.6, and it predicted the changes between one laboratory's films no better than assuming none. In–Zn and In–Ga–Zn oxides read 0.45 to 0.75, and no oxide of Hf or Zr could be checked. Other temperatures are nearly unchecked, and the cold values can be much lower still, as Si₃N₄'s was at 100 K.", "at_300_k_w_per_m_k": 1.1, "along_x_y_and_z_at_300_k_w_per_m_k": [1.0, 1.18, 1.13], "by_temperature_w_per_m_k": {"100 K": 0.47, "150 K": 0.708, "200 K": 0.881, "250 K": 1.01, "300 K": 1.1, "400 K": 1.24, "500 K": 1.32, "600 K": 1.37}}, "dielectric_response": {"method": "Perturbation theory in r²SCAN+rVV10 by our DFT code, on a shifted 2×2×2 mesh, with the ions' part from the harmonic modes at Γ. One soft mode can dominate that part in a cell.", "known_error": "These weren't themselves checked against measurements. In 356 oxide cells both constants were a median 2% above those of a method in VASP, whose static constant erred by about 25% against measured oxides. That one was 1.6 to 1.8 times too high for five of nine films with much La or Zr, and only 0.4 to 0.6 of the four highest measured constants, those of Nb₂O₅, SrTa₂O₆, LaLuO₃ and a bismuth borate.", "electronic_dielectric_constant": 2.8, "static_dielectric_constant": 5.58, "mean_born_charges_e": {"Al": 2.6, "N": -2.07, "O": -1.79, "Si": 3.21}}, "run_times": ["r²SCAN+rVV10 relaxation, perturbation theory with a field and Allen–Feldman sums in our DFT code (102 atoms): 391 s on 16 vCPUs (AMD EPYC)."]}